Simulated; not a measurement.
{"formula": "Pd8InSi2", "space_group": "C2/m", "property": "electric field gradients and quadrupole couplings", "method": {"name": "r²SCAN", "program": "our DFT code", "known_error": "In our tests on 74 crystals, 83 quadrupole couplings of various elements lay typically 10% from the measured ones, and within 25% four times in five, though small ones can be far off."}, "notes": ["The gradients are for atoms at rest. Vzz is the tensor's principal value of largest size. A coupling is the size of eQVzz/h, for the isotope's tabulated quadrupole moment Q (Stone, IAEA, INDC(NDS)-0833, 2021). A site's number counts its element's sites in the structure's order.", "Spin–orbit coupling is left out, which can move the gradients at and beside In. In our tests it moved some heavy elements' by next to nothing, and Bi's in Bi₂Se₃ by over half."], "caution": "Some of these results are doubtful; see the notes after them.", "values": {"sites": {"Pd1": {"Vzz_1e21_V_per_m2": -2.54, "asymmetry": 0.34, "isotope": "105Pd", "quadrupole_coupling_size_MHz": 40.5, "highest_NQR_line_MHz": 11.9}, "Pd2": {"Vzz_1e21_V_per_m2": -6.4, "asymmetry": 0.68, "isotope": "105Pd", "quadrupole_coupling_size_MHz": 102, "highest_NQR_line_MHz": 28.5}, "Pd3": {"Vzz_1e21_V_per_m2": 2.57, "asymmetry": 0.07, "isotope": "105Pd", "quadrupole_coupling_size_MHz": 40.9, "highest_NQR_line_MHz": 12.3}, "In": {"Vzz_1e21_V_per_m2": 5.35, "asymmetry": 0.73, "Vzz_axis": "at 90° to its shortest bond (to Pd)", "isotope": "115In", "quadrupole_coupling_size_MHz": 99.8, "highest_NQR_line_MHz": 15.9}, "Si": {"Vzz_1e21_V_per_m2": 1.88, "asymmetry": 0.19}}}, "structure": {"cell": {"a": 7.326, "b": 10.812, "c": 4.451, "beta": 105.73}, "sites": [["Pd", "4g", 0, 0.2456, 0], ["Pd", "4i", 0.3861, 0, 0.1892], ["Pd", "8j", 0.1975, 0.1292, 0.5889], ["In", "2a", 0, 0, 0], ["Si", "4h", 0, 0.3203, 0.5]], "relaxed_in": "r²SCAN", "starting_structure": "a calculated one from the Alexandria database"}, "ground_state": {"method": "r²SCAN", "program": "our DFT code", "energy_above_hull_meV_per_atom": 53, "magnetic_order": "none"}, "notes_on_the_results": {"notes": ["By Löwdin's projections, In's p orbital along the axis of Vzz holds 0.71 electrons, and the two across it 0.71 each on average. These counts move charge from anions to cations, so they compare only between sites with like neighbours, and to about 0.03 electron. In our tests an imbalance of under 0.2 electron followed the gradient poorly.", "The gradient at Pd1, Pd2 and Pd3 is what is left of large parts that cancel. In our repeats of gradients over 0.3 × 10²¹ V/m² that passed our other checks, our DFT code's and VASP's sizes differed by over a quarter at 3 of 36 sites of Pd and 12 of 55 of Pt.", "At Pd1, Pd2, Pd3 and Si, a coarser mesh of k-points may change the gradient by up to a quarter, or by 0.04 × 10²¹ V/m² where it is small."]}, "run_times": {"this_property": ["Our DFT code, r²SCAN single point with electric field gradients, 2 runs (11 atoms): 24 s (588 k-points) and 34 s (1,134 k-points) on 16 vCPUs (Intel Xeon).", "Our DFT code, r²SCAN single point (11 atoms, 588 k-points): 36 s on 16 vCPUs (Intel Xeon).", "Together these used 25 vCPU-minutes."]}}